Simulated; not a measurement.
{"formula": "SrMn3O(PO4)3", "space_group": "P2_1/m", "property": "band gap", "method": {"name": "HSE06, without phonons or spin–orbit coupling", "program": "dft", "known_error": "In our tests on 44 magnetic insulators of 3d metals, HSE06 missed the measured gap, mostly an edge of absorption, by 0.7 eV on average, and was usually too wide."}, "notes": ["Whether the gap is direct is judged in the zone of the magnetic cell, which is twice as large as the crystal's primitive cell and folds its bands.", "The remaining notes are on the crystal's structure and ground state.", "r²SCAN+U can choose the wrong magnetic order, or give one to a crystal that really has none."], "values": {"band_gap_eV": 2.42, "gap_type": "indirect", "least_direct_gap_eV": 2.47, "sizes_of_the_largest_moments_within_atomic_spheres_μB": {"Mn": 3.38}}, "structure": {"cell": {"a": 7.44, "b": 6.25, "c": 10.416, "beta": 97.62}, "sites": [["Sr", "2e", 0.3401, 0.25, 0.8025], ["Mn", "2a", 0, 0, 0], ["Mn", "2e", 0.3182, 0.25, 0.2171], ["Mn", "2e", 0.7718, 0.25, 0.4293], ["P", "2e", 0.223, 0.25, 0.485], ["P", "2e", 0.6772, 0.25, 0.1068], ["P", "2e", 0.7745, 0.25, 0.7499], ["O", "2e", 0.0453, 0.25, 0.396], ["O", "2e", 0.1074, 0.25, 0.0884], ["O", "2e", 0.3826, 0.25, 0.404], ["O", "2e", 0.4841, 0.25, 0.0409], ["O", "2e", 0.6551, 0.25, 0.253], ["O", "2e", 0.8188, 0.25, 0.6118], ["O", "2e", 0.9507, 0.25, 0.844], ["O", "4f", 0.218, 0.5491, 0.9233], ["O", "4f", 0.2465, 0.058, 0.5815], ["O", "4f", 0.345, 0.5571, 0.2212]], "relaxed_in": "r²SCAN+U (U = 1.7 eV on Mn)", "starting_structure": "a guess, made by putting other elements into a known structure and scaling its cell"}, "ground_state": {"method": "r²SCAN+U", "program": "dft", "energy_above_hull_meV_per_atom": 5, "band_gap_eV": 0.94, "magnetic_order": "antiferromagnetic"}, "run_times": {"this_property": ["HSE06 single point with band energies (80 atoms, 9 k-points, bands at 2 k-points, spin-polarised): 91 s on 32 vCPUs (AMD EPYC)."]}}